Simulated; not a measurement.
{"formula": "C4H9NOS2", "space_group": "P-1", "property": "electric field gradients and quadrupole couplings", "method": {"name": "r²SCAN+rVV10", "program": "dft", "known_error": "In our tests on 74 crystals, 83 quadrupole couplings of various elements lay typically 10% from the measured ones, and within 25% four times in five, though small ones can be far off."}, "notes": ["The gradients are for atoms at rest. Vzz is the tensor's principal value of largest size. A coupling is the size of eQVzz/h, for the isotope's tabulated quadrupole moment Q (Stone, IAEA, INDC(NDS)-0833, 2021). A site's number counts its element's sites in the structure's order.", "Our tests had no ²H, and no ¹⁴N in a molecule. Where water or a CH₃, NH₃ or NH₄ group turns, a measured coupling is an average, and can be far smaller.", "The remaining notes are on the crystal's structure and ground state.", "In a crystal of molecules, the gap in r²SCAN+rVV10 was typically 35 to 45% narrower than by G₀W₀ in our tests."], "caution": "Some of these results are doubtful; see the notes after them.", "values": {"sites": {"C1": {"Vzz_1e21_V_per_m2": 2.44, "asymmetry": 0.48}, "C2": {"Vzz_1e21_V_per_m2": -2.79, "asymmetry": 0.99}, "C3": {"Vzz_1e21_V_per_m2": 2.4, "asymmetry": 0.38}, "C4": {"Vzz_1e21_V_per_m2": -2.61, "asymmetry": 0.87}, "H1": {"Vzz_1e21_V_per_m2": 2.74, "asymmetry": 0.04, "isotope": "2H", "quadrupole_coupling_size_MHz": 0.19, "highest_NQR_line_MHz": 0.144}, "H2": {"Vzz_1e21_V_per_m2": 2.67, "asymmetry": 0.02, "isotope": "2H", "quadrupole_coupling_size_MHz": 0.185, "highest_NQR_line_MHz": 0.139}, "H3": {"Vzz_1e21_V_per_m2": 2.73, "asymmetry": 0.05, "isotope": "2H", "quadrupole_coupling_size_MHz": 0.189, "highest_NQR_line_MHz": 0.144}, "H4": {"Vzz_1e21_V_per_m2": 2.68, "asymmetry": 0.03, "isotope": "2H", "quadrupole_coupling_size_MHz": 0.185, "highest_NQR_line_MHz": 0.14}, "H5": {"Vzz_1e21_V_per_m2": 2.66, "asymmetry": 0.04, "isotope": "2H", "quadrupole_coupling_size_MHz": 0.183, "highest_NQR_line_MHz": 0.14}, "H6": {"Vzz_1e21_V_per_m2": 2.69, "asymmetry": 0.05, "isotope": "2H", "quadrupole_coupling_size_MHz": 0.186, "highest_NQR_line_MHz": 0.142}, "H7": {"Vzz_1e21_V_per_m2": 2.62, "asymmetry": 0.06, "isotope": "2H", "quadrupole_coupling_size_MHz": 0.181, "highest_NQR_line_MHz": 0.138}, "H8": {"Vzz_1e21_V_per_m2": 2.96, "asymmetry": 0.23, "isotope": "2H", "quadrupole_coupling_size_MHz": 0.205, "highest_NQR_line_MHz": 0.165}, "H9": {"Vzz_1e21_V_per_m2": 2.75, "asymmetry": 0.07, "isotope": "2H", "quadrupole_coupling_size_MHz": 0.19, "highest_NQR_line_MHz": 0.145}, "O": {"Vzz_1e21_V_per_m2": 22.3, "asymmetry": 0.85, "isotope": "17O", "quadrupole_coupling_size_MHz": 13.8, "highest_NQR_line_MHz": 3.74}, "N": {"Vzz_1e21_V_per_m2": -13.0, "asymmetry": 0.69, "Vzz_axis": "at 80° to its shortest bond (to O)", "isotope": "14N", "quadrupole_coupling_size_MHz": 6.4, "highest_NQR_line_MHz": 5.9}, "S1": {"Vzz_1e21_V_per_m2": -24.7, "asymmetry": 0.64, "isotope": "33S", "quadrupole_coupling_size_MHz": 41.4, "highest_NQR_line_MHz": 22.1}, "S2": {"Vzz_1e21_V_per_m2": -25.9, "asymmetry": 0.65, "isotope": "33S", "quadrupole_coupling_size_MHz": 43.4, "highest_NQR_line_MHz": 23.2}}}, "structure": {"cell": {"a": 6.489, "b": 6.746, "c": 8.058, "alpha": 110.41, "beta": 94.05, "gamma": 94}, "sites": [["C", "2i", 0.0537, 0.4159, 0.2233], ["C", "2i", 0.1938, 0.2183, 0.4537], ["C", "2i", 0.2253, 0.3781, 0.1007], ["C", "2i", 0.4181, 0.0835, 0.2125], ["H", "2i", 0.0868, 0.5563, 0.845], ["H", "2i", 0.0983, 0.5563, 0.3423], ["H", "2i", 0.1366, 0.1699, 0.5592], ["H", "2i", 0.1797, 0.2429, 0.9773], ["H", "2i", 0.2556, 0.3853, 0.5094], ["H", "2i", 0.2595, 0.5208, 0.0684], ["H", "2i", 0.2922, 0.9949, 0.1097], ["H", "2i", 0.4067, 0.8479, 0.4477], ["H", "2i", 0.4431, 0.9999, 0.8127], ["O", "2i", 0.3008, 0.8741, 0.3648], ["N", "2i", 0.3635, 0.0922, 0.388], ["S", "2i", 0.0293, 0.8013, 0.7047], ["S", "2i", 0.4744, 0.342, 0.198]], "relaxed_in": "r²SCAN+rVV10", "starting_structure": "a measured one from the Crystallography Open Database"}, "ground_state": {"method": "r²SCAN+rVV10", "program": "dft", "energy_above_hull_meV_per_atom": 254, "magnetic_order": "none"}, "notes_on_the_results": {"notes": ["By Löwdin's projections, N's p orbital along the axis of Vzz holds 1.62 electrons, and the two across it 1.03 each on average. These counts move charge from anions to cations, so they compare only between sites with like neighbours, and to about 0.03 electron. In our tests such counts followed large changes of a gradient, but not always those of about 10%.", "Where the asymmetry is near 1, Vzz's sign and axis say little.", "The remaining notes are on the crystal's structure and ground state.", "Its volume ends 6% smaller than in the measured structure from which it began. The calculation leaves out thermal and zero-point expansion.", "The crystal's relaxation began in space group P1 with 34 atoms in the primitive cell, and ended within 0.03 Å of the higher symmetry of space group P-1."]}, "run_times": {"this_property": ["r²SCAN+rVV10 single point with electric field gradients (34 atoms, 120 k-points): 21 s on 16 vCPUs (AMD EPYC).", "r²SCAN+rVV10 single point (34 atoms, 120 k-points): 31 s on 16 vCPUs (AMD EPYC).", "Together these used 14 vCPU-minutes."]}}